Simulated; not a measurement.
{"series": "Ag through openings in monolayer InSe", "what_changes": "the opening", "about": "These values are gathered from the members' own records, and the series may have further members that aren't given here. A pair of members is compared in the methods that have both. The methods disagree on it if two put it in opposite orders, each by more than any stated margin, and it's otherwise too close to tell if one is within that margin. Signs are counted likewise. A percentage is null where the mean size is within the margin. Agreement between methods doesn't show that they're right.", "quantities": [{"quantity": "the barrier for one neutral atom to pass through, from where it lands on the upper face (0 where it falls into the opening; a low one can hide a deep trap, as it leaves out the energy to get away), in eV", "methods_and_checks": ["Plane-wave PAW DFT in our DFT code, on a neutral, free-standing sheet. r²SCAN+rVV10 (in TaS₂ and NbS₂, rev-vdW-DF2) relaxed the minima and paths, which the learned potential PET-MAD-S 1.6 proposed, and the other functionals are single points at its structures. The barriers are unchecked, as we found no measured one for a metal's passage through a known opening. Against related measurements, mostly on supported sheets or bulk crystals, r²SCAN+rVV10 missed two of our marks. Taking a top under the free atom's energy plus 0.3 eV as passable, it gave 4 of 5 reported outcomes (3 of them inferred with DFT's help), but not the only one that was blocked, Au at bilayer silica. For K on graphene it gave a binding 46% (0.46 eV) stronger, and a height just over 7% lower, than those on graphite, against marks of 25% and 7%. It met our marks on 6 bond lengths in graphene's holes (1.2% off on average; 4 are EXAFS fits of N-doped carbon powders) and on adatoms' sites and magnetism (5 of 6 right, but not Co's site). The search can miss a lower path or minimum. A second one, with other random starts and twice the effort, moved 5 of 58 random cases' barriers by over 0.1 eV: one down by 0.4 eV (53%), and four up by 8 to 14%. Another learned potential led DFT to a barrier over 0.1 eV lower in 2 of 27 (by 4 to 5%), and to such a deeper minimum in 1 of 28 (by 7% of its binding). Cells about twice as large moved 10 barriers by 0.05 eV on average (1.5% of their mean, but 45% of the smallest), and their binding energies by up to 7%, though the cases that depend most on the k-mesh weren't among them. In 4 cases VASP, on the same structures, differed by up to 0.02 eV in the barrier (at most 8%) and up to 0.13 eV in the binding energy (29% of that one)."], "members": [{"member": "no defect", "r²SCAN+rVV10": 0.75, "HSE06+rVV10": 0.88, "rev-vdW-DF2": 0.83, "RPBE": 1.2}, {"member": "one Se vacancy in the upper face", "r²SCAN+rVV10": 1.33, "HSE06+rVV10": 1.35, "rev-vdW-DF2": 1.24, "RPBE": 1.38}], "agreement": {"margin": 0.1, "all methods": {"on_each_member's_sign": {"agree": 2, "disagree": 0}, "on_each_pair's_order": {"agree": 1, "disagree": 0}}, "HSE06+rVV10 against r²SCAN+rVV10": {"on_each_member's_sign": {"agree": 2, "disagree": 0}, "on_each_pair's_order": {"agree": 1, "disagree": 0}, "mean_difference": 0.075, "mean_absolute_difference_as_percent_of_the_mean_size": 7.2, "mean_absolute_difference_in_changes_between_members_as_percent_of_their_mean_size": 19.0}, "rev-vdW-DF2 against r²SCAN+rVV10": {"on_each_member's_sign": {"agree": 2, "disagree": 0}, "on_each_pair's_order": {"agree": 1, "disagree": 0}, "mean_difference": -0.005, "mean_absolute_difference_as_percent_of_the_mean_size": 8.2, "mean_absolute_difference_in_changes_between_members_as_percent_of_their_mean_size": 29.3}, "RPBE against r²SCAN+rVV10": {"on_each_member's_sign": {"agree": 2, "disagree": 0}, "on_each_pair's_order": {"agree": 1, "disagree": 0}, "mean_difference": 0.25, "mean_absolute_difference_as_percent_of_the_mean_size": 24.0, "mean_absolute_difference_in_changes_between_members_as_percent_of_their_mean_size": 69.0}}}, {"quantity": "the atom's binding energy in the deepest minimum that was found at the opening with the sheet's atoms in their places, from the free atom (positive where it binds), in eV", "methods_and_checks": ["Plane-wave PAW DFT in our DFT code, on a neutral, free-standing sheet. r²SCAN+rVV10 (in TaS₂ and NbS₂, rev-vdW-DF2) relaxed the minima and paths, which the learned potential PET-MAD-S 1.6 proposed, and the other functionals are single points at its structures. The barriers are unchecked, as we found no measured one for a metal's passage through a known opening. Against related measurements, mostly on supported sheets or bulk crystals, r²SCAN+rVV10 missed two of our marks. Taking a top under the free atom's energy plus 0.3 eV as passable, it gave 4 of 5 reported outcomes (3 of them inferred with DFT's help), but not the only one that was blocked, Au at bilayer silica. For K on graphene it gave a binding 46% (0.46 eV) stronger, and a height just over 7% lower, than those on graphite, against marks of 25% and 7%. It met our marks on 6 bond lengths in graphene's holes (1.2% off on average; 4 are EXAFS fits of N-doped carbon powders) and on adatoms' sites and magnetism (5 of 6 right, but not Co's site). The search can miss a lower path or minimum. A second one, with other random starts and twice the effort, moved 5 of 58 random cases' barriers by over 0.1 eV: one down by 0.4 eV (53%), and four up by 8 to 14%. Another learned potential led DFT to a barrier over 0.1 eV lower in 2 of 27 (by 4 to 5%), and to such a deeper minimum in 1 of 28 (by 7% of its binding). Cells about twice as large moved 10 barriers by 0.05 eV on average (1.5% of their mean, but 45% of the smallest), and their binding energies by up to 7%, though the cases that depend most on the k-mesh weren't among them. In 4 cases VASP, on the same structures, differed by up to 0.02 eV in the barrier (at most 8%) and up to 0.13 eV in the binding energy (29% of that one)."], "members": [{"member": "no defect", "r²SCAN+rVV10": 1.04, "HSE06+rVV10": 0.77, "rev-vdW-DF2": 0.76, "RPBE": -0.12}, {"member": "one Se vacancy in the upper face", "r²SCAN+rVV10": 2.1, "HSE06+rVV10": 1.9, "rev-vdW-DF2": 1.71, "RPBE": 0.98}], "agreement": {"margin": 0.1, "all methods": {"on_each_member's_sign": {"agree": 1, "disagree": 1}, "on_each_pair's_order": {"agree": 1, "disagree": 0}}, "HSE06+rVV10 against r²SCAN+rVV10": {"on_each_member's_sign": {"agree": 2, "disagree": 0}, "on_each_pair's_order": {"agree": 1, "disagree": 0}, "mean_difference": -0.235, "mean_absolute_difference_as_percent_of_the_mean_size": 15.0, "mean_absolute_difference_in_changes_between_members_as_percent_of_their_mean_size": 6.6}, "rev-vdW-DF2 against r²SCAN+rVV10": {"on_each_member's_sign": {"agree": 2, "disagree": 0}, "on_each_pair's_order": {"agree": 1, "disagree": 0}, "mean_difference": -0.335, "mean_absolute_difference_as_percent_of_the_mean_size": 21.3, "mean_absolute_difference_in_changes_between_members_as_percent_of_their_mean_size": 10.4}, "RPBE against r²SCAN+rVV10": {"on_each_member's_sign": {"agree": 1, "disagree": 1}, "on_each_pair's_order": {"agree": 1, "disagree": 0}, "mean_difference": -1.14, "mean_absolute_difference_as_percent_of_the_mean_size": 72.6, "mean_absolute_difference_in_changes_between_members_as_percent_of_their_mean_size": 3.8}}}]}